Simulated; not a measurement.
{"formula": "NpHI2", "space_group": "Cm", "property": "altermagnetism and spin splitting", "method": {"name": "r²SCAN+rVV10", "program": "dft", "known_error": "Its classing of a given order agreed with a second analysis for all 137 antiferromagnets in our tests, so it is as sure as the calculated order and structure."}, "notes": ["These values belong to the calculated collinear order, which may well not be the real one, and another order would have others.", "The values leave out spin–orbit coupling.", "The remaining notes are on the crystal's structure and ground state.", "A partly filled 5f shell has several states in r²SCAN, and a calculation can end in one that is up to 0.1 eV per atom above the lowest, with another gap and another ranking of the magnetic orders.", "The moments on neptunium are the spins alone, without the orbital moment, which opposes the spin and is usually as large or larger. The real moments on neptunium, and their order, may be quite different, or they may vanish.", "r²SCAN puts the filled 5f levels of neptunium too high and the empty ones too low, so the real gap may be much wider than r²SCAN's, as it was by 1.5 to 2 eV in our tests of three dioxides.", "With spin–orbit coupling a gap in r²SCAN+rVV10 is usually too narrow, so it needn't be nearer the real one than the gap without.", "r²SCAN+rVV10 can choose the wrong magnetic order, or give one to a crystal that really has none."], "structure": {"cell": {"a": 7.096, "b": 4.082, "c": 8.118, "beta": 106.84}, "sites": [["Np", "2a", 0, 0, 0], ["H", "2a", 0.3345, 0, 0.9994], ["I", "2a", 0.5713, 0, 0.7213], ["I", "2a", 0.7559, 0, 0.2785]], "relaxed_in": "r²SCAN+rVV10", "starting_structure": "a calculated one from the Alexandria database"}, "values": {"is_altermagnet": false, "largest_spin_moment_within_a_sphere_μB": 3.4}, "ground_state": {"method": "r²SCAN+rVV10", "program": "dft", "energy_above_hull_meV_per_atom": 0, "magnetic_order": "antiferromagnetic", "kind_of_order_is_decided_in_this_method": false}, "notes_on_the_results": {"notes": ["In the calculated order, spins are opposed in 2/3 of the Np–Np pairs at 4.09 Å. The real crystal's pattern can be another.", "It isn't an altermagnet, since a translation takes one spin's atoms to the other's, which makes the two spins' bands the same at every k-point. None of the orders that were searched is one.", "The remaining notes are on the crystal's structure and ground state.", "The crystal's structure is within 0.1 Å of space group R3m."]}}